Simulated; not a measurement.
{"formula": "LaTaSn", "space_group": "P4/nmm", "property": "electric field gradients and quadrupole couplings", "method": {"name": "r²SCAN", "program": "dft", "known_error": "In our tests on 74 crystals, none a known magnet or with a U, 83 quadrupole couplings lay typically 10% from the measured ones, but small ones can be far off, and in four salts with nearly degenerate d orbitals Fe's Mössbauer splittings were mostly 1.6 to 3 times too large."}, "notes": ["The gradients are for atoms at rest. Vzz is the tensor's principal value of largest size. A coupling is the size of eQVzz/h, for the isotope's tabulated quadrupole moment Q (Stone, IAEA, INDC(NDS)-0833, 2021).", "Spin–orbit coupling is left out, which can move the gradients at and beside Ta and Sn. In our tests it moved some heavy elements' by next to nothing, and Bi's in Bi₂Se₃ by over half.", "The gradients are those of the magnetic state, whose order, uneven filling of the orbitals or slight distortion can give a site a gradient or an asymmetry that the structure's symmetry forbids. Where it makes a site's atoms differ, the largest is given. An NQR line leaves out the hyperfine field of that order, which would split it.", "The remaining notes are on the crystal's structure and ground state.", "r²SCAN can give a metal moments that are too large, or that the real one lacks, and can choose the wrong order."], "caution": "Some of these results are doubtful; see the notes after them.", "structure": {"origin_choice": 2, "cell": {"a": 4.259, "c": 8.769}, "sites": [["La", "2c", 0.25, 0.25, 0.3526], ["Ta", "2a", 0.75, 0.25, 0], ["Sn", "2c", 0.25, 0.25, 0.7728]], "relaxed_in": "r²SCAN", "starting_structure": "a guess, made by putting other elements into a known structure and scaling its cell"}, "values": {"sites": {"La": {"Vzz_1e21_V_per_m2": -2.36, "asymmetry": 0.0, "Vzz_axis": "along c", "isotope": "139La", "quadrupole_coupling_size_MHz": 11.7, "highest_NQR_line_MHz": 2.51}, "Ta": {"Vzz_1e21_V_per_m2": 6.71, "asymmetry": 0.0, "isotope": "181Ta", "quadrupole_coupling_size_MHz": 514, "highest_NQR_line_MHz": 110}, "Sn": {"Vzz_1e21_V_per_m2": -0.83, "asymmetry": 0.0}}}, "ground_state": {"method": "r²SCAN", "program": "dft", "energy_above_hull_meV_per_atom": 224, "magnetic_order": "ferromagnetic"}, "notes_on_the_results": {"notes": ["At Ta and Sn, a coarser mesh of k-points may change the gradient by up to a quarter, or by 0.04 × 10²¹ V/m² where it is small."]}, "run_times": {"this_property": ["r²SCAN single point with electric field gradients, 2 runs (6 atoms, spin-polarised): 60 s (1,210 k-points) and 75 s (2,560 k-points) on 16 vCPUs (Intel Xeon)."]}}